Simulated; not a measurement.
{"formula": "Ba2Si5N8", "space_group": "Pmn2_1", "property": "infrared spectrum", "method": {"name": "r²SCAN, from the harmonic vibrations at Γ and the Born charges", "program": "dft", "known_error": "In our tests of r²SCAN on 200 measured infrared and Raman lines of 41 crystals, half of the frequencies were within 1.6% and nine in ten within 7%, soft ones worst, but no intensity was compared with a measurement."}, "notes": ["By symmetry, the optical modes are 18A2, seen in Raman spectra alone; and 26A1 + 17B1 + 26B2, seen in both Raman and infrared spectra.", "Only a few kinds of bond are examined in naming a mode's motion, so it may also stretch others.", "The lines are at their harmonic, transverse frequencies. Stability away from Γ wasn't calculated. Intensities are areas, averaged over directions and for a mole of the formula as it's written. A relative one has the largest as 100, and is null where symmetry forbids the line. Brackets give the direction of the field that is absorbed. Only the main shares of the kinetic energy are given.", "The remaining notes are on the crystal's structure and ground state.", "The gap in r²SCAN is typically 20 to 30% too narrow, by our tests."], "caution": "Some of these results are doubtful; see the notes after them.", "structure": {"cell": {"a": 5.784, "b": 6.968, "c": 9.387}, "sites": [["Ba", "2a", 0, 0.1201, 0], ["Ba", "2a", 0, 0.1442, 0.3676], ["Si", "2a", 0, 0.5804, 0.9072], ["Si", "2a", 0, 0.6001, 0.4712], ["Si", "2a", 0, 0.9475, 0.6903], ["Si", "4b", 0.2493, 0.6639, 0.1887], ["N", "2a", 0, 0.4235, 0.6031], ["N", "2a", 0, 0.5818, 0.0973], ["N", "2a", 0, 0.8014, 0.8386], ["N", "2a", 0, 0.8242, 0.5327], ["N", "4b", 0.2383, 0.0947, 0.6982], ["N", "4b", 0.2469, 0.554, 0.3611]], "relaxed_in": "r²SCAN", "starting_structure": "a calculated one from the Materials Project"}, "values": {"infrared_active_lines": 69, "strongest_line_cm-1": 771, "its_intensity_km_per_mol": 3030, "total_intensity_km_per_mol": 18901, "highest_polar_longitudinal_frequency_cm-1": 1169, "lines": [{"frequency_cm-1": 81, "symmetry": "A1 (∥ c)", "relative_intensity": 0, "raman_active": true, "kinetic_energy": "Ba 88%"}, {"frequency_cm-1": 83, "symmetry": "B2 (∥ b)", "relative_intensity": 0, "raman_active": true, "kinetic_energy": "Ba 97%"}, {"frequency_cm-1": 85, "symmetry": "A2", "relative_intensity": null, "raman_active": true, "kinetic_energy": "Ba 99%"}, {"frequency_cm-1": 102, "symmetry": "B2 (∥ b)", "relative_intensity": 0, "raman_active": true, "kinetic_energy": "Ba 96%"}, {"frequency_cm-1": 110, "symmetry": "A2", "relative_intensity": null, "raman_active": true, "kinetic_energy": "Ba 86%"}, {"frequency_cm-1": 115, "symmetry": "A1 (∥ c)", "relative_intensity": 0, "raman_active": true, "kinetic_energy": "Ba 94%"}, {"frequency_cm-1": 119, "symmetry": "B1 (∥ a)", "relative_intensity": 0, "raman_active": true, "kinetic_energy": "Ba 93%"}, {"frequency_cm-1": 133, "symmetry": "A1 (∥ c)", "relative_intensity": 0, "raman_active": true, "kinetic_energy": "Ba 97%"}, {"frequency_cm-1": 133, "symmetry": "B1 (∥ a)", "relative_intensity": 6, "raman_active": true, "kinetic_energy": "Ba 48%, Si 30%, N 23%"}, {"frequency_cm-1": 136, "symmetry": "A1 (∥ c)", "relative_intensity": 5, "raman_active": true, "kinetic_energy": "Ba 60%, Si 23%, N 18%"}, {"frequency_cm-1": 136, "symmetry": "B2 (∥ b)", "relative_intensity": 0, "raman_active": true, "kinetic_energy": "Ba 86%"}, {"frequency_cm-1": 166, "symmetry": "B2 (∥ b)", "relative_intensity": 6, "raman_active": true, "kinetic_energy": "Ba 58%, Si 23%, N 19%"}, {"frequency_cm-1": 167, "symmetry": "A2", "relative_intensity": null, "raman_active": true, "kinetic_energy": "N 88%"}, {"frequency_cm-1": 185, "symmetry": "B1 (∥ a)", "relative_intensity": 0, "raman_active": true, "kinetic_energy": "N 81%"}, {"frequency_cm-1": 217, "symmetry": "A1 (∥ c)", "relative_intensity": 0, "raman_active": true, "kinetic_energy": "Si 53%, N 46%"}, {"frequency_cm-1": 217, "symmetry": "A2", "relative_intensity": null, "raman_active": true, "kinetic_energy": "N 48%, Si 42%"}, {"frequency_cm-1": 237, "symmetry": "B2 (∥ b)", "relative_intensity": 0, "raman_active": true, "kinetic_energy": "N 63%, Si 32%"}, {"frequency_cm-1": 239, "symmetry": "B1 (∥ a)", "relative_intensity": 11, "raman_active": true, "kinetic_energy": "N 75%, Si 24%"}, {"frequency_cm-1": 253, "symmetry": "A2", "relative_intensity": null, "raman_active": true, "kinetic_energy": "N 52%, Si 47%"}, {"frequency_cm-1": 282, "symmetry": "A2", "relative_intensity": null, "raman_active": true, "kinetic_energy": "N 54%, Si 46%"}, {"frequency_cm-1": 284, "symmetry": "A1 (∥ c)", "relative_intensity": 3, "raman_active": true, "kinetic_energy": "N 72%, Si 24%"}, {"frequency_cm-1": 295, "symmetry": "A1 (∥ c)", "relative_intensity": 6, "raman_active": true, "kinetic_energy": "Si 54%, N 45%"}, {"frequency_cm-1": 299, "symmetry": "B1 (∥ a)", "relative_intensity": 0, "raman_active": true, "kinetic_energy": "N 62%, Si 38%"}, {"frequency_cm-1": 311, "symmetry": "B2 (∥ b)", "relative_intensity": 0, "raman_active": true, "kinetic_energy": "N 76%, Si 23%"}, {"frequency_cm-1": 321, "symmetry": "A2", "relative_intensity": null, "raman_active": true, "kinetic_energy": "N 85%"}, {"frequency_cm-1": 328, "symmetry": "A1 (∥ c)", "relative_intensity": 2, "raman_active": true, "kinetic_energy": "N 61%, Si 38%"}, {"frequency_cm-1": 334, "symmetry": "B1 (∥ a)", "relative_intensity": 0, "raman_active": true, "kinetic_energy": "N 72%, Si 28%"}, {"frequency_cm-1": 346, "symmetry": "A1 (∥ c)", "relative_intensity": 0, "raman_active": true, "kinetic_energy": "Si 51%, N 49%"}, {"frequency_cm-1": 347, "symmetry": "B1 (∥ a)", "relative_intensity": 0, "raman_active": true, "kinetic_energy": "Si 63%, N 37%"}, {"frequency_cm-1": 356, "symmetry": "A2", "relative_intensity": null, "raman_active": true, "kinetic_energy": "N 50%, Si 49%"}, {"frequency_cm-1": 362, "symmetry": "B2 (∥ b)", "relative_intensity": 0, "raman_active": true, "kinetic_energy": "N 53%, Si 47%"}, {"frequency_cm-1": 373, "symmetry": "B2 (∥ b)", "relative_intensity": 0, "raman_active": true, "kinetic_energy": "Si 51%, N 48%"}, {"frequency_cm-1": 381, "symmetry": "B1 (∥ a)", "relative_intensity": 1, "raman_active": true, "kinetic_energy": "N 55%, Si 45%"}, {"frequency_cm-1": 386, "symmetry": "B2 (∥ b)", "relative_intensity": 2, "raman_active": true, "kinetic_energy": "N 70%, Si 29%"}, {"frequency_cm-1": 389, "symmetry": "B1 (∥ a)", "relative_intensity": 1, "raman_active": true, "kinetic_energy": "N 55%, Si 45%"}, {"frequency_cm-1": 392, "symmetry": "A2", "relative_intensity": null, "raman_active": true, "kinetic_energy": "N 55%, Si 45%"}, {"frequency_cm-1": 404, "symmetry": "A1 (∥ c)", "relative_intensity": 0, "raman_active": true, "kinetic_energy": "N 67%, Si 33%"}, {"frequency_cm-1": 416, "symmetry": "A1 (∥ c)", "relative_intensity": 3, "raman_active": true, "kinetic_energy": "N 70%, Si 30%"}, {"frequency_cm-1": 426, "symmetry": "B2 (∥ b)", "relative_intensity": 2, "raman_active": true, "kinetic_energy": "Si 52%, N 48%"}, {"frequency_cm-1": 427, "symmetry": "A2", "relative_intensity": null, "raman_active": true, "kinetic_energy": "Si 53%, N 46%"}, {"frequency_cm-1": 446, "symmetry": "B2 (∥ b)", "relative_intensity": 0, "raman_active": true, "kinetic_energy": "Si 74%, N 26%"}, {"frequency_cm-1": 465, "symmetry": "A2", "relative_intensity": null, "raman_active": true, "kinetic_energy": "N 52%, Si 48%"}, {"frequency_cm-1": 473, "symmetry": "B2 (∥ b)", "relative_intensity": 17, "raman_active": true, "kinetic_energy": "N 61%, Si 38%"}, {"frequency_cm-1": 476, "symmetry": "B1 (∥ a)", "relative_intensity": 27, "raman_active": true, "kinetic_energy": "N 65%, Si 35%"}, {"frequency_cm-1": 480, "symmetry": "B2 (∥ b)", "relative_intensity": 13, "raman_active": true, "kinetic_energy": "N 64%, Si 36%"}, {"frequency_cm-1": 493, "symmetry": "A1 (∥ c)", "relative_intensity": 6, "raman_active": true, "kinetic_energy": "N 81%, Si 19%"}, {"frequency_cm-1": 508, "symmetry": "A1 (∥ c)", "relative_intensity": 25, "raman_active": true, "kinetic_energy": "N 73%, Si 27%"}, {"frequency_cm-1": 544, "symmetry": "B2 (∥ b)", "relative_intensity": 0, "raman_active": true, "kinetic_energy": "Si 54%, N 45%"}, {"frequency_cm-1": 552, "symmetry": "B2 (∥ b)", "relative_intensity": 2, "raman_active": true, "kinetic_energy": "N 57%, Si 43%"}, {"frequency_cm-1": 570, "symmetry": "A1 (∥ c)", "relative_intensity": 2, "raman_active": true, "kinetic_energy": "N 69%, Si 31%"}, {"frequency_cm-1": 572, "symmetry": "A2", "relative_intensity": null, "raman_active": true, "kinetic_energy": "Si 80%, N 20%"}, {"frequency_cm-1": 594, "symmetry": "B2 (∥ b)", "relative_intensity": 1, "raman_active": true, "kinetic_energy": "N 61%, Si 39%"}, {"frequency_cm-1": 627, "symmetry": "A1 (∥ c)", "relative_intensity": 1, "raman_active": true, "kinetic_energy": "Si 69%, N 31%"}, {"frequency_cm-1": 629, "symmetry": "B1 (∥ a)", "relative_intensity": 0, "raman_active": true, "kinetic_energy": "Si 94%"}, {"frequency_cm-1": 640, "symmetry": "A1 (∥ c)", "relative_intensity": 5, "raman_active": true, "kinetic_energy": "Si 87%"}, {"frequency_cm-1": 674, "symmetry": "A1 (∥ c)", "relative_intensity": 2, "raman_active": true, "kinetic_energy": "Si 80%, N 20%"}, {"frequency_cm-1": 683, "symmetry": "B2 (∥ b)", "relative_intensity": 2, "raman_active": true, "kinetic_energy": "Si 63%, N 36%"}, {"frequency_cm-1": 697, "symmetry": "A2", "relative_intensity": null, "raman_active": true, "kinetic_energy": "Si 54%, N 46%", "motion": "stretches Si–N"}, {"frequency_cm-1": 698, "symmetry": "A1 (∥ c)", "relative_intensity": 3, "raman_active": true, "kinetic_energy": "Si 70%, N 30%", "motion": "stretches Si–N"}, {"frequency_cm-1": 703, "symmetry": "B1 (∥ a)", "relative_intensity": 16, "raman_active": true, "kinetic_energy": "Si 59%, N 41%", "motion": "stretches Si–N"}, {"frequency_cm-1": 724, "symmetry": "B2 (∥ b)", "relative_intensity": 5, "raman_active": true, "kinetic_energy": "Si 61%, N 39%", "motion": "stretches Si–N"}, {"frequency_cm-1": 730, "symmetry": "B1 (∥ a)", "relative_intensity": 0, "raman_active": true, "kinetic_energy": "N 80%, Si 20%", "motion": "stretches Si–N"}, {"frequency_cm-1": 730, "symmetry": "A1 (∥ c)", "relative_intensity": 0, "raman_active": true, "kinetic_energy": "N 53%, Si 47%"}, {"frequency_cm-1": 739, "symmetry": "B2 (∥ b)", "relative_intensity": 8, "raman_active": true, "kinetic_energy": "Si 65%, N 35%", "motion": "stretches Si–N"}, {"frequency_cm-1": 763, "symmetry": "A1 (∥ c)", "relative_intensity": 83, "raman_active": true, "kinetic_energy": "N 74%, Si 26%", "motion": "stretches Si–N"}, {"frequency_cm-1": 769, "symmetry": "A2", "relative_intensity": null, "raman_active": true, "kinetic_energy": "N 81%, Si 19%", "motion": "stretches Si–N"}, {"frequency_cm-1": 770, "symmetry": "A2", "relative_intensity": null, "raman_active": true, "kinetic_energy": "N 74%, Si 26%", "motion": "stretches Si–N"}, {"frequency_cm-1": 771, "symmetry": "B1 (∥ a)", "relative_intensity": 100, "raman_active": true, "kinetic_energy": "N 69%, Si 31%", "motion": "stretches Si–N"}, {"frequency_cm-1": 775, "symmetry": "B1 (∥ a)", "relative_intensity": 17, "raman_active": true, "kinetic_energy": "N 82%, Si 18%", "motion": "stretches Si–N"}, {"frequency_cm-1": 779, "symmetry": "A2", "relative_intensity": null, "raman_active": true, "kinetic_energy": "N 72%, Si 28%", "motion": "stretches Si–N"}, {"frequency_cm-1": 822, "symmetry": "A1 (∥ c)", "relative_intensity": 4, "raman_active": true, "kinetic_energy": "N 82%, Si 18%", "motion": "stretches Si–N"}, {"frequency_cm-1": 852, "symmetry": "B2 (∥ b)", "relative_intensity": 31, "raman_active": true, "kinetic_energy": "N 85%, Si 15%", "motion": "stretches Si–N"}, {"frequency_cm-1": 856, "symmetry": "A2", "relative_intensity": null, "raman_active": true, "kinetic_energy": "N 87%", "motion": "stretches Si–N"}, {"frequency_cm-1": 861, "symmetry": "B1 (∥ a)", "relative_intensity": 0, "raman_active": true, "kinetic_energy": "N 91%", "motion": "stretches Si–N"}, {"frequency_cm-1": 861, "symmetry": "B2 (∥ b)", "relative_intensity": 44, "raman_active": true, "kinetic_energy": "N 78%, Si 22%", "motion": "stretches Si–N"}, {"frequency_cm-1": 892, "symmetry": "A1 (∥ c)", "relative_intensity": 6, "raman_active": true, "kinetic_energy": "N 82%, Si 18%", "motion": "stretches Si–N"}, {"frequency_cm-1": 895, "symmetry": "B2 (∥ b)", "relative_intensity": 0, "raman_active": true, "kinetic_energy": "N 79%, Si 21%", "motion": "stretches Si–N"}, {"frequency_cm-1": 935, "symmetry": "A1 (∥ c)", "relative_intensity": 8, "raman_active": true, "kinetic_energy": "N 85%", "motion": "stretches Si–N"}, {"frequency_cm-1": 958, "symmetry": "B2 (∥ b)", "relative_intensity": 30, "raman_active": true, "kinetic_energy": "N 78%, Si 22%", "motion": "stretches Si–N"}, {"frequency_cm-1": 990, "symmetry": "B1 (∥ a)", "relative_intensity": 12, "raman_active": true, "kinetic_energy": "N 81%, Si 19%", "motion": "stretches Si–N"}, {"frequency_cm-1": 991, "symmetry": "A2", "relative_intensity": null, "raman_active": true, "kinetic_energy": "N 82%, Si 18%", "motion": "stretches Si–N"}, {"frequency_cm-1": 1009, "symmetry": "A1 (∥ c)", "relative_intensity": 0, "raman_active": true, "kinetic_energy": "N 82%, Si 18%", "motion": "stretches Si–N"}, {"frequency_cm-1": 1048, "symmetry": "B2 (∥ b)", "relative_intensity": 51, "raman_active": true, "kinetic_energy": "N 80%, Si 20%", "motion": "stretches Si–N"}, {"frequency_cm-1": 1074, "symmetry": "A1 (∥ c)", "relative_intensity": 28, "raman_active": true, "kinetic_energy": "N 83%, Si 17%", "motion": "stretches Si–N"}, {"frequency_cm-1": 1105, "symmetry": "B2 (∥ b)", "relative_intensity": 6, "raman_active": true, "kinetic_energy": "N 82%, Si 18%", "motion": "stretches Si–N"}, {"frequency_cm-1": 1120, "symmetry": "B2 (∥ b)", "relative_intensity": 11, "raman_active": true, "kinetic_energy": "N 83%, Si 17%", "motion": "stretches Si–N"}, {"frequency_cm-1": 1146, "symmetry": "A1 (∥ c)", "relative_intensity": 0, "raman_active": true, "kinetic_energy": "N 82%, Si 18%", "motion": "stretches Si–N"}]}, "ground_state": {"method": "r²SCAN", "program": "dft", "energy_above_hull_meV_per_atom": 0, "magnetic_order": "none"}, "notes_on_the_results": {"notes": ["The second strongest line, at 763 cm⁻¹, is 83% as strong as the strongest, so a small error could make them change places.", "The Born charges, as means over directions and each element's atoms, are 2.74 for Ba, 3.26 for Si and −2.73 for N. A line's dipole needn't follow from the mean Born charges, since their principal values run from 2.62 to 3.83 for Si and from −3.94 to −1.87 for N."]}, "run_times": {"this_property": ["r²SCAN DFPT Γ-point phonons, permittivity and Born charges with their ground state (30 atoms, 24 k-points, further k-points of its own for the field's response): 82 s on 16 vCPUs (AMD EPYC)."]}}